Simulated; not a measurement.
{"formula": "LiBaF4", "space_group": "P-1", "property": "band gap", "method": {"name": "HSE06, without phonons or spin–orbit coupling", "program": "dft", "known_error": "We have no test on such magnets, and in our tests on 44 magnetic insulators of 3d metals HSE06 missed the measured gap by 0.7 eV on average."}, "notes": ["The least direct gap is taken within one spin.", "Coordinates of k are in the reciprocal axes of the conventional cell.", "The remaining notes are on the crystal's structure and ground state.", "r²SCAN can choose the wrong magnetic order, or give one to a crystal that really has none."], "caution": "The crystal's structure or ground state is in some doubt; see the notes after the results.", "values": {"band_gap_eV": 3.23, "gap_type": "indirect", "valence_top_at": "zone-boundary point k = (0, 0, 0.5)", "conduction_bottom_at": "zone-boundary point k = (0.5, 0, −0.5)", "least_direct_gap_eV": 3.32, "least_direct_gap_at": "zone-boundary point k = (0.5, 0, −0.5)", "sizes_of_the_largest_moments_within_atomic_spheres_μB": {"F": 0.47}}, "structure": {"cell": {"a": 5.059, "b": 5.115, "c": 7.382, "alpha": 104.86, "beta": 108.54, "gamma": 90.73}, "sites": [["Li", "2i", 0.1863, 0.2999, 0.2376], ["Ba", "2i", 0.3789, 0.1805, 0.7458], ["F", "2i", 0.1132, 0.5909, 0.9415], ["F", "2i", 0.1406, 0.0279, 0.3423], ["F", "2i", 0.3377, 0.6049, 0.4603], ["F", "2i", 0.4608, 0.2525, 0.1284]], "relaxed_in": "r²SCAN", "starting_structure": "a calculated one from the Alexandria database"}, "ground_state": {"method": "r²SCAN", "program": "dft", "energy_above_hull_meV_per_atom": 82, "band_gap_eV": 1.66, "magnetic_order": "ferromagnetic", "kind_of_order_is_decided_in_this_method": false}, "notes_on_the_results": {"notes": ["Both edges belong to the minority spin.", "The remaining notes are on the crystal's structure and ground state.", "The magnetic order is undecided, since the lowest states are too close to rank with confidence.", "The gap depends on the order: in r²SCAN and on the same k-points, another state, with opposed spins and no net moment, has a gap that is 0.08 eV wider."]}, "run_times": {"this_property": ["HSE06 single point with band energies (12 atoms, 48 k-points, bands at 8 k-points, spin-polarised): 40 s on 16 vCPUs (Intel Xeon)."]}}